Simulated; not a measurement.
{"property": "core-level binding energies and their shifts (XPS)", "surface": "amorphous Al₂O₃ with 7.2 F per nm²", "species": "SiHMe3 (trimethylsilane), adsorbed whole. 1 of its H is bonded to 1 Al of the surface.", "structure_from": "r²SCAN+rVV10 in our DFT code relaxed it, after a search with a learned potential. It's the lowest structure found in which the adsorbate stays whole, and its reactions, which may lead lower, weren't searched for. In that functional it lies at -0.91 eV from the clean slab and the free adsorbate.", "series": ["Core levels after adsorption of trimethylsilyl compounds, Me3SiX, on amorphous Al₂O₃ with 7.2 F per nm², changing the group X", "Core levels after adsorption of the methylsilanes on amorphous Al₂O₃ with 7.2 F per nm², changing the number of methyl groups"], "slab": "The slab was cut from a glass that the learned potential PET-MAD-S 1.6 quenched from the melt, and that r²SCAN+rVV10 relaxed to zero stress. Its lower part is held, and carries three split water molecules. That potential placed the water, and annealed the slab, and r²SCAN+rVV10 then chose among several forms. The top's F atoms took the places of the hydroxyls from four split water molecules. Here its cell has 36 Al, 53 O, 8 F, 16 H, Si and 3 C in all, on 1.11 nm², which makes 0.90 of the added species per nm². This is one patch of 1.1 nm² of one glass, whose sites differ from each other and from other patches'. The clean face is metastable, as a rearranged form of a slab of 103 atoms lies about 1.2 eV lower in r²SCAN+rVV10.", "definition": "A binding energy is the energy that takes one electron out of that atom's core shell, with the other electrons relaxed and the nuclei held, as in the main line of an X-ray photoelectron spectrum (XPS). It counts from the clean face's vacuum level, with the substrate's own lines held where they are on the clean face, as spectra are aligned in practice. A measured spectrum counts from the sample's Fermi level, and so lies several eV lower, so it's the distances between the lines here, the substrate's included, that compare with one. A shift is this line less the other, so that a positive one is a higher binding energy. Its initial-state part is the change in the depth of the shell's Kohn–Sham level without a hole, and its final-state part is the rest, which is negative where the hole is better screened. Satellites, multiplets and vibrations are left out.", "method": "Plane-wave PAW DFT in VASP 6.6.1, in r²SCAN, HSE06 and PBEsol, all on that one structure, with a cutoff of 450 eV, real-space projectors, Gaussian smearing of 0.05 eV, the Γ point, and the Coulomb kernel cut off across the vacuum. The PAW files are Al_GW, O, F, H, Si_GW and C. Each energy is the difference of two self-consistent total energies, with and without the hole (ΔSCF). The hole is spherical and has no spin, and the rest of the core is frozen. The runs have no spin. The electron leaves the slab. Our own classical correction turns the thin slab, with a hole in every cell, into a thick solid with one hole. It treats the hole as a charge in a layered dielectric (after Komsa and Pasquarello, Phys. Rev. Lett. 110, 095505, 2013), whose permittivity is the slab's own answer to a field in r²SCAN. With a hole the bands' fillings are held, with few or no empty bands, so VASP's warnings of too few bands and of their order are expected. The energy is minimised until a step gains under 3 meV, or for at most 16 steps (twice, if those still gain over 30), in PBEsol from the ground state's orbitals, and then in each other functional from the last one's. That aims at the state which grows out of the ground state, though where the hole pulls an empty level down, electrons can drift into it. Charges are Bader's, from critic2, and count the hole's own. They're only a rough guide to a shift, since a hole makes its atom's basin swell, and the border between two atoms of one element moves easily. So a species' gain of Bader electrons overstates what the hole draws from the slab, most of all where its atom is bonded to the surface. A bond here is a distance within about 0.4 Å of the sum of two covalent radii.", "scale": "The calculation gives only differences, so each functional is made to match one measured line of each element, which no shift depends on: Si 2p3/2 at 107.1 eV in SiH4 gas (our estimate from the 107.3 eV that Ozaki et al., 2016 give for Si 2p, which we take for the doublet's centre); C 1s at 290.84 eV in CH4 gas (as given by Wang and Chong, 2025); Al 2p3/2 at 72.7 eV from the Fermi level in aluminium (as given by Preobrajenski et al., 2021), with HSE06 made to match r²SCAN on AlCl3 gas instead; O 1s at 539.9 eV in H2O gas (as given by Ozaki et al., 2016). ", "known_errors": "Our lab check was on OH, water and small molecules on oxides, half of them on TiO₂. r²SCAN missed 14 measured shifts between two lines of one element in one sample by 0.30 eV on average, or 11% of their mean size (HSE06 by 0.31 eV and PBEsol by 0.29 eV), and by 1.1 at most, and had the right sign in 14 of the 14 of 0.2 eV or more. It missed 4 distances between lines of unlike elements by 0.34 eV on average, or 0.16% (HSE06 by 0.26 eV and PBEsol by 0.53 eV), and by 0.5 at most. That met our own marks. It had no case like this one, with such a species on this sort of substrate, so these values' errors may be larger. The scale of Al is set in a metallic crystal, and carries over to other materials less well. On such scales r²SCAN's binding energies of gases were off from measurements by -0.1 to +0.1 eV for Sn, -1.2 to -0.3 eV for Ti, -1.1 to -0.3 eV for Cr, +0.3 to +0.4 eV for Fe and +0.2 to +0.9 eV for Co (at most 0.3%), and no other element was tested. A distance between such a line and another element's has that error too, and shifts between like compounds should be surer. On the molecules by which we chose the PAW files, r²SCAN's shifts differed on average from those of all-electron PySCF, whose whole core relaxes, by 0.18 eV for Si (7%; 6 molecules; 0.11 eV in the final-state part alone), 0.05 eV for C (1%; 10 molecules; 0.03 eV in the final-state part alone), 0.15 eV for Al (6%; 6 molecules; 0.09 eV in the final-state part alone) and 0.03 eV for O (2%; 8 molecules; 0.05 eV in the final-state part alone). In tests on a few insulators and semiconductors, a line moved by 0.03 eV on average and 0.16 at most with the holes twice as far apart, at the same coverage (21 holes, in PBEsol); by 0.03 eV on average and 0.10 at most with a thicker slab (9 holes, in PBEsol); by 0.01 eV on average and 0.08 at most with a finer k-mesh (15 holes, in PBEsol); by 0.03 eV on average and 0.13 at most with a cutoff of 600 eV and exact projectors (9 holes, in r²SCAN). Between our thin slabs of one compound, the distance of the substrate's own lines from each other varies by up to about 0.4 eV (0.7 in SrTiO₃). No shift of a surface species from a free molecule was checked against measurements, and such a one also has the error of the face's vacuum level. The lines are for this coverage, and include the field of the species in the other cells. In three PBEsol tests outside metals, a quarter of the coverage moved a line by 0.14 to 0.37 eV, or 14 to 27% of the species' change to the vacuum level. A line also depends on its structure: bonds 0.02 Å shorter moved one molecule's Hf 4f by 0.22 eV.", "substrate": {"about": "Its own lines are of a hole on one atom near the clean slab's middle, which is only 5 Å under its outermost atoms, moved by their initial-state shifts to the mean of that element's atoms there.", "binding_energy_eV": {"Al 2p3/2": {"r²SCAN": 81.18, "HSE06": 81.2, "PBEsol": 80.92}, "O 1s": {"r²SCAN": 537.72, "HSE06": 537.72, "PBEsol": 537.74}}, "standard_deviation_of_those_atoms'_levels_in_r²SCAN_eV": {"Al": 0.41, "O": 0.36}, "electronic_permittivity_in_the_slab's_middle_in_r²SCAN": 2.7, "change_of_the_vacuum_level_from_the_clean_face's_in_r²SCAN_eV": -0.93}, "lines": [{"line": "Si 2p3/2", "atom": "Si1", "which_is": "Si in SiHMe3, bonded to H and 3 C", "atoms_like_it_with_itself": 1, "bond_lengths_ang": {"H": [1.54], "C": [1.85, 1.85, 1.86]}, "height_over_the_clean_face's_outermost_heavy_atom_ang": 1.2, "binding_energy_eV": {"r²SCAN": 106.99, "HSE06": 107.04, "PBEsol": 106.93}, "shifts": [{"from": "free SiHMe3's Si bonded to H and 3 C", "eV": {"r²SCAN": 1.02, "HSE06": 1.06, "PBEsol": 0.94}, "initial-state_part_in_r²SCAN_eV": 1.88, "final-state_part_in_r²SCAN_eV": -0.86}], "in_r²SCAN": {"bader_charge_without_and_with_the_hole_e": [2.75, 1.79], "species'_gain_of_bader_electrons_with_the_hole": 0.09, "correction_for_the_hole's_images_already_included_eV": 3.17}}, {"line": "C 1s", "atom": "C2", "which_is": "C in SiHMe3, bonded to 3 H and Si", "atoms_like_it_with_itself": 3, "bond_lengths_ang": {"H": [1.09, 1.09, 1.09], "Si": [1.85]}, "height_over_the_clean_face's_outermost_heavy_atom_ang": 0.8, "binding_energy_eV": {"r²SCAN": 290.32, "HSE06": 290.36, "PBEsol": 290.32}, "shifts": [{"from": "free SiHMe3's C bonded to 3 H and Si", "eV": {"r²SCAN": 0.4, "HSE06": 0.42, "PBEsol": 0.33}, "initial-state_part_in_r²SCAN_eV": 1.24, "final-state_part_in_r²SCAN_eV": -0.84}], "in_r²SCAN": {"bader_charge_without_and_with_the_hole_e": [-0.74, -1.4], "species'_gain_of_bader_electrons_with_the_hole": 0.06, "range_of_the_like_atoms'_initial-state_shifts_from_this_one_eV": [-0.14, 0.11], "correction_for_the_hole's_images_already_included_eV": 3.13}}, {"line": "Al 2p3/2", "atom": "Al3", "which_is": "surface Al bonded to F, H and 4 O", "atoms_like_it_with_itself": 1, "bond_lengths_ang": {"F": [1.82], "H": [1.82], "O": [1.83, 1.88, 1.91, 2.01]}, "height_over_the_clean_face's_outermost_heavy_atom_ang": -1.8, "binding_energy_eV": {"r²SCAN": 81.67, "HSE06": 81.67, "PBEsol": 81.32}, "shifts": [{"from": "the substrate's own line", "eV": {"r²SCAN": 0.49, "HSE06": 0.47, "PBEsol": 0.4}, "initial-state_part_in_r²SCAN_eV": 0.55, "final-state_part_in_r²SCAN_eV": -0.06}], "in_r²SCAN": {"bader_charge_without_and_with_the_hole_e": [2.51, 2.9], "correction_for_the_hole's_images_already_included_eV": 2.82}}], "agreement_of_the_functionals": {"shifts_whose_sign_they_agree_on": 3, "shifts_whose_sign_they_disagree_on": 0, "their_mean_span": "0.10 eV, or 15% of the shifts' mean size"}, "clean_face's_top_atoms'_binding_energies_in_r²SCAN_eV": ["Al bonded to 2 F and 2 O, 1.0 Å deep: 81.18", "Al bonded to 2 F and 2 O, 2.4 Å deep: 81.94", "Al bonded to 2 F and 3 O, 1.5 Å deep: 81.08", "Al bonded to F and 4 O, 2.0 Å deep: 82.10", "Al bonded to 4 O and 2 F, 2.7 Å deep: 81.97", "Al bonded to 4 O, 2.9 Å deep: 80.53", "Al bonded to 4 O, 2.7 Å deep: 81.53"], "structure": {"about": "In Å, with z along the outward normal. The atoms with lines are numbered, and the rest of the species and the slab's nearest atoms follow.", "cell_ang": [[10.363, 0.0, 0.0], [-0.074, 10.699, 0.0], [0.0, 0.0, 25.0]], "atoms": ["Si1 0.00 0.00 0.00", "C2 -1.37 1.17 -0.44", "Al3 0.79 -0.76 -3.05", "H 0.35 -0.77 -1.28", "C -0.54 -1.39 1.11", "H -1.40 -1.92 0.69", "H -0.84 -0.99 2.09", "H 0.26 -2.11 1.27", "H -2.23 0.65 -0.86", "H -1.04 1.93 -1.15", "H -1.71 1.68 0.46", "C 1.55 0.85 0.54", "H 1.80 1.67 -0.13", "H 1.41 1.26 1.55", "H 2.40 0.15 0.58", "F 2.13 0.33 -2.49", "O -0.71 -1.76 -3.35", "O 1.84 -2.32 -2.95", "O -0.39 0.65 -3.54", "O 1.73 -0.51 -4.81", "F 1.34 3.48 -1.59", "Al -1.74 -0.45 -3.97", "Al 2.67 -2.13 -4.63", "Al 3.09 0.55 -3.99", "Al -0.25 -3.24 -4.15", "O -3.41 0.11 -3.49", "F -3.46 2.89 -2.68", "O -0.29 3.59 -3.66", "Al 0.17 2.08 -4.39", "O 1.17 -3.17 -5.23", "O 4.03 -0.98 -3.87", "O 1.96 2.11 -4.40", "Al -4.12 1.73 -3.62", "Al 2.53 -3.78 -2.20"]}, "run_times": ["the ground state of a slab in VASP, in PBEsol and then r²SCAN and then HSE06, with its answer to a field (117 atoms): 850 s on 16 vCPUs (Intel Xeon).", "a core hole of a slab in VASP, in PBEsol and then r²SCAN and then HSE06, 3 runs (117 atoms): 448 to 634 s each on 16 vCPUs (AMD EPYC)."]}